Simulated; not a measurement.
{"formula": "Mg15Fe", "space_group": "P-6m2", "property": "Bader charges", "method": {"name": "r²SCAN, with Bader's analysis of the density", "program": "our DFT code", "known_error": "In our tests on over 100 crystals, our DFT code's and VASP's mean charges of an element differed by 0.01 e in the median, and by about 0.3 e at most, in perchlorates, where our DFT code's match a calculation with all the electrons."}, "notes": ["A Bader charge is not an oxidation state: in a salt it's usually smaller, and in an alloy it also counts how the atoms share the space.", "Our own script averages the atoms' charges, and gives any maximum of the density on a bond between two like atoms of a non-metal or metalloid to those atoms.", "Electrons between the atoms, as in an electride, count as an atom's unless the density has a maximum there.", "The remaining notes are on the crystal's structure and ground state.", "r²SCAN puts the magnetic metals Cr, Fe and Co too low in energy beside many of their compounds, so one that has been made can seem unstable, most of all where that element is among its competing phases.", "r²SCAN can give a metal moments that are too large, or that the real one lacks, and can choose the wrong order."], "caution": "Some of these results are doubtful; see the notes after them.", "structure": {"cell": {"a": 6.284, "c": 10.111}, "sites": [["Mg", "1a", 0, 0, 0], ["Mg", "2h", "1/3", "2/3", 0.2472], ["Mg", "3j", 0.5012, 0.4988, 0], ["Mg", "3k", 0.4987, 0.5013, 0.5], ["Mg", "6n", 0.8371, 0.1629, 0.2577], ["Fe", "1b", 0, 0, 0.5]], "relaxed_in": "r²SCAN", "starting_structure": "a calculated one from the Alexandria database"}, "values": {"mean_charges_e": {"Mg": null, "Fe": -4.61}, "mean_basin_volumes_Å3": {"Mg": 17.1, "Fe": 62.3}, "electrons_outside_the_atoms_per_formula_unit": null}, "ground_state": {"method": "r²SCAN", "program": "our DFT code", "energy_above_hull_meV_per_atom": 75, "magnetic_order": "antiferromagnetic"}, "notes_on_the_results": {"notes": ["The density has maxima away from the nuclei, whose 2.81 electrons per formula unit belong to no atom.", "Some are so faint that a small change of the density could remove them. Mg has +0.49 e with them and about +0.31 without, so its charge is not settled.", "The basins leave out 8% of the cell, where the density is under 0.001 electrons per bohr³ or belongs to no atom."]}, "run_times": {"this_property": ["Our DFT code, r²SCAN single point with Bader charges (32 atoms, 484 k-points, spin-polarised): 2.6 min on 16 vCPUs (AMD EPYC)."]}}